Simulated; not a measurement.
{"property": "capture of carriers at a defect's level", "host": "α-Al₂O₃", "formula": "Al2O3", "space_group": "R-3c", "defect": "Mg on a site of Al next to Y on a site of Al", "symbol": "Mg_Al–Y_Al", "level": "(+2/+1)", "series": ["Capture at the levels of Mg_Al–Y_Al in α-Al₂O₃", "Capture at the (+2/+1) level of Mg_Al in α-Al₂O₃, alone and with a neighbouring defect", "Capture at the (+2/+1) level of Y_Al in α-Al₂O₃, alone and with a neighbouring defect"], "method": "Every value is calculated by DFT, and not measured, in our plane-wave PAW DFT code. Each is under its method's name: the screened hybrid HSE06; DD-r²SCAN, which is r²SCAN with a share of 1/ε∞ = 0.322 of unscreened exact exchange; the middle-range hybrid HISS; or plain r²SCAN, whose gap is too narrow. The cell has 190 sites, on r²SCAN's lattice, with one mean-value k-point and smooth cutoffs centred on 510 eV (HSE06 and HISS) and 540 eV (DD-r²SCAN and r²SCAN). Each charge's start came from a search of many sites, shapes and spins in r²SCAN and HSE06, on an earlier build. HSE06 relaxed those starts. To find two states that a downhill path joins, one charge's structure is then given the other charge and relaxed. Each method relaxed both states at those spins, and followed each along the line through the minima, with closed shells kept unpolarised. Lower electronic states were searched for at both minima's structures, and not at the other points. The points take a looser SCF tolerance than the default, which moved a test's energy by under 0.2 meV. Where the carrier leaves its orbital on the defect, the difference of the two curves is extended as a straight line. Levels have Kumagai and Oba's correction (Phys. Rev. B 89, 195205), and count from that method's own band edges. The ions beyond the cell are added, as a second vibration that a point charge displaces, to the relaxation energies, Huang–Rhys factors, light, barriers and cross-sections. Cross-sections follow Alkauskas, Yan and Van de Walle (Phys. Rev. B 90, 075202), on each method's anharmonic curves. All take HSE06's electron–phonon coupling with the bands within 26 meV of the edge, uncorrected for the cell's charge, and a point charge's Sommerfeld factor at HSE06's harmonic mean mass. That analysis is by our own code. There is no spin–orbit coupling, dispersion term, vibrational entropy or narrowing of the gap by vibrations.", "lab_check": {"result": "This kind missed most of the marks that were set before it was compared with measurements. Only its levels passed. The figures are HSE06's, mostly for Si, Ge and GaN, and no gate oxide or silicon nitride was checked.", "levels": "Passed in HSE06 and DD-r²SCAN, and missed in the other two. 55 of 57 were found, and missed by 0.13 eV on average (10% of the gap), and by up to 0.67. DD-r²SCAN's missed by 0.13, HISS's by 0.18 and r²SCAN's by 0.28. Differences within a host missed by 0.14 eV, which is 90% of their mean size, though those over 0.2 eV had the right sign in 93% of pairs. The only three in oxides (Ga₂O₃ and ZnO) were all about 0.4 eV too shallow (34 to 71% of their depth). HSE06's gaps of GaN and AlN are 8% too narrow, and the other hybrids' 5 to 16% too wide. Oxides' gaps may be further off.", "relaxation_energies": "Missed. 20 were too large by 0.17 eV on average (53% of the measured mean), as an offset and not a factor, and the other hybrids' were larger still. In GaN about 0.07 eV of that comes from how the measured ones are defined. Changes within a host were good to 28%, and those over 0.1 eV had the right sign in 96% of pairs. Ten phonon energies were 37% too low, largely as they leave out the ions beyond the cell.", "light": "Missed. All 16 energies were too low, by 0.45 eV on average (17%; DD-r²SCAN's missed by 12% and HISS's by 11%) and by up to 1.3 in ZnO, though changes over 0.2 eV within a host all had the right sign. Ten widths in GaN were within 11% on average, but their order was unreliable.", "cross_sections": "Missed badly. 30 of 44 got a value. The 16 that release under three times their relaxation energy were off by a median factor of 10, and by up to 10⁵. The other 14 were off by a median factor of about 6,000, and by up to 10¹⁰ or more, nearly all too low, as were all 7 at attractive centres.", "barriers": "Missed. The cross-sections' own had a value for only 11, which missed by 0.02 eV on average, or as much as their size. Of the 16 classical barriers on the curves, 8 were under 0.1 eV, and the rest were 0.12 to 2.3 eV. So a high barrier or a small cross-section here doesn't show that the real capture is slow."}, "known_error": "A random sample, of 69 levels of 25 defects, was repeated in HSE06 in a cell about twice as large, at one k-point. In gaps over 2 eV the levels moved by 0.3% of the gap on average, the relaxation energies by 1.5% of their mean and the barriers by 5% of theirs. In narrower gaps those were 1.3%, 7% and 27%, the last mostly in a few cases. Cross-sections typically moved under twofold, but at worst by over 10⁵ (in Ge). By the later, fuller set of those repeats, about one in nine distances between the minima, and one in seven Huang–Rhys factors, moved by 10% or more. Searching 26 crossings in all coordinates changed their barriers by about 20% of their mean, and lowered 5 by over 0.1 eV. In a small cell, VASP's HSE06 repeated 172 sums of the two relaxation energies to 0.3% of their mean in the wider gaps, and to 0.5% in the narrower. In one more it ended in another electronic state, and was 55% higher. A barrier that rests on an extended curve is rough. Searching 61 defects again, with three times the random moves, found a lower state at 7 of their 183 stable charges (4%).", "definitions": "Q is the mass-weighted distance along the straight line from the higher charge's minimum (x = 0) to the lower's (x = 1). A charge's relaxation energy is its energy at the other's structure above its own minimum. Its phonon energy is from the cell's curvature along Q about that minimum, and its Huang–Rhys factor counts the phonons in its relaxation. A barrier on the curves is the least classical energy at which the two states meet, with the carrier at its band's edge. Tunnelling or a crossing off the line can make a real activation energy far lower, and a repulsive centre's field adds to it. Marcus's is (released − λ)²/4λ, for the mean relaxation energy λ, where the two are within twofold. A capture is inverted if it releases more than the final charge's relaxation energy. Light's energies are vertical ones, between the level and that band's edge. They're given where they lie in the gap and both charges keep the carrier on the defect, and don't show that it glows. A width is at half height, for a Gaussian. It takes one vibration along the line for all those in the cell, and so is narrower than they would give wherever soft and stiff ones both take part. A cross-section is for direct capture by many phonons alone, into one final structure, and is the coefficient over √(3kT/m), with the density-of-states mass. It leaves out capture through excited or hydrogen-like states, other vibrations, Auger capture and light, so a real one can be far larger. The carrier is taken to be in its band, though many oxides trap holes by themselves. A host's atom between the sites, with an empty site beside it, has sometimes just swung aside by about 1 Å, with its bonds whole. A small v is a vacancy.", "notes_with_values_in_HSE06_unless_they_name_another_method": ["Some of these results are doubtful; see the notes after them."], "band_gap_eV": {"HSE06": 8.11, "DD-r²SCAN": 10.15, "HISS": 9.45, "r²SCAN": 7.15}, "level_above_valence_band_eV": {"HSE06": 0.13, "DD-r²SCAN": 1.21, "HISS": 0.67, "r²SCAN": -0.39}, "distance_between_the_minima_u½Å": {"HSE06": 1.96, "DD-r²SCAN": 2.16, "HISS": 2.16, "r²SCAN": 0.84}, "longest_move_of_an_atom_Å": {"HSE06": 0.2, "DD-r²SCAN": 0.22, "HISS": 0.22, "r²SCAN": 0.08}, "part_of_each_relaxation_energy_from_ions_beyond_the_cell_eV": 0.39, "states": [{"charge": 2, "net_spin_μB": 3, "structure_in_HSE06": "One Mg lies 0.36 Å from a 6-fold site of Al, with 5 O at 1.88 to 2.41 Å. One Y lies 0.38 Å from a 6-fold site of Al, with 8 O at 2.07 to 3.00 Å. Those two atoms are 3.41 Å apart.", "relaxation_is_a_rough_one_from_an_extended_curve_in": "HSE06, DD-r²SCAN and HISS", "relaxation_energy_eV": {"HSE06": 1.35, "DD-r²SCAN": 1.69, "HISS": 1.66, "r²SCAN": 0.43}, "phonon_energy_meV": {"HSE06": 46, "DD-r²SCAN": 49, "HISS": 49, "r²SCAN": 26}, "Huang_Rhys_factor": {"HSE06": 24.0, "DD-r²SCAN": 30.0, "HISS": 30.0, "r²SCAN": 5.1}}, {"charge": 1, "net_spin_μB": 2, "structure_in_HSE06": "One Mg lies on a 6-fold site of Al, with 6 O at 1.90 to 2.31 Å. One Y lies 0.37 Å from a 6-fold site of Al, with 8 O at 2.07 to 3.01 Å. Those two atoms are 3.33 Å apart.", "relaxation_energy_eV": {"HSE06": 1.5, "DD-r²SCAN": 1.86, "HISS": 1.87, "r²SCAN": 0.45}, "phonon_energy_meV": {"HSE06": 56, "DD-r²SCAN": 55, "HISS": 55, "r²SCAN": 36}, "Huang_Rhys_factor": {"HSE06": 24.0, "DD-r²SCAN": 31.0, "HISS": 31.0, "r²SCAN": 5.2}}], "electron_capture": {"reaction": "Mg_Al–Y_Al(+2) + e⁻ → Mg_Al–Y_Al(+1)", "centre": "attractive", "energy_released_eV": {"HSE06": 7.98, "DD-r²SCAN": 8.94, "HISS": 8.78, "r²SCAN": 7.54}, "barrier_rests_on_an_extended_curve_in": "HSE06, DD-r²SCAN, HISS and r²SCAN", "barrier_on_the_curves_eV": {"HSE06": "over 2.5", "DD-r²SCAN": "over 2.5", "HISS": "over 2.5", "r²SCAN": "over 2.5"}, "Marcus's_barrier_eV": {"HSE06": "over 2.5", "DD-r²SCAN": "over 2.5", "HISS": "over 2.5", "r²SCAN": "over 2.5"}, "emitted_light_eV": {"HSE06": 6.49, "DD-r²SCAN": 7.07, "HISS": 6.91, "r²SCAN": 7.09}, "its_width_at_0_K_eV": {"DD-r²SCAN": 0.8, "HISS": 0.8, "r²SCAN": 0.49}, "doubts_on_the_cross_section": "In HSE06 the capture releases over three times its relaxation energy, where one vibration gives far too little, and other routes usually take over. The coupling was taken at a minimum beyond the stretch over which the curves follow one orbital, so it may be another orbital's. An attractive centre often captures much faster through its hydrogen-like states.", "direct_multiphonon_cross_section_at_300_K_cm²": {"HSE06": "under 1e-24", "DD-r²SCAN": "under 1e-24", "HISS": "under 1e-24", "r²SCAN": "under 1e-24"}, "in_HSE06": {"coupling_eV_per_u½Å": 0.0092, "coupling_taken_at": "Mg_Al–Y_Al(+2)", "Sommerfeld_factor_at_300_K": 20.0}}, "hole_capture": {"reaction": "Mg_Al–Y_Al(+1) + h⁺ → Mg_Al–Y_Al(+2)", "centre": "repulsive", "energy_released_eV": {"HSE06": 0.13, "DD-r²SCAN": 1.21, "HISS": 0.67, "r²SCAN": -0.39}, "barrier_rests_on_an_extended_curve_in": "HSE06 and DD-r²SCAN", "barrier_on_the_curves_eV": {"DD-r²SCAN": 0.04}, "Marcus's_barrier_eV": {"HSE06": 0.29, "DD-r²SCAN": 0.04, "HISS": 0.17, "r²SCAN": 0.4}, "absorbed_light_that_frees_the_carrier_eV": {"HSE06": 1.63, "DD-r²SCAN": 3.08, "HISS": 2.53, "r²SCAN": 0.06}, "doubts_on_the_cross_section": "The coupling was taken at a minimum beyond the stretch over which the curves follow one orbital, so it may be another orbital's.", "direct_multiphonon_cross_section_at_300_K_cm²": {"HSE06": 6.7e-22, "DD-r²SCAN": 9.5e-18, "HISS": 1.2e-19}, "its_range_among_the_hybrids_in_decades": 4.2, "in_HSE06": {"coupling_eV_per_u½Å": 0.047, "coupling_taken_at": "Mg_Al–Y_Al(+2)", "Sommerfeld_factor_at_300_K": 0.0013, "coefficient_at_300_K_cm³_per_s": 5.4e-15, "cross_section_cm²": {"150 K": 1.4e-24, "450 K": 2e-20}, "its_activation_energy_near_300_K_eV": 0.23}}, "agreement_between_methods": {"the_level_lies": {"in the gap's lower half": "HSE06, DD-r²SCAN and HISS", "outside the gap": "r²SCAN"}, "the_lower_barrier_on_the_curves_is": {"the hole's": "HSE06, DD-r²SCAN, HISS and r²SCAN"}, "the_electron's_capture_is": {"inverted": "HSE06, DD-r²SCAN, HISS and r²SCAN"}, "the_hole's_capture_is": {"not inverted": "HSE06, DD-r²SCAN, HISS and r²SCAN"}, "range_of_λ_among_the_hybrids_as_percent_of_its_mean": 21}, "atoms_in_HSE06": {"orbital_that_takes_the_carrier": "By Löwdin's projections at x = 0.5 and one k-point, which can make like atoms differ, it has 56% on O11 (mostly p) and 16% on O14 (mostly p), and 6% on the half of the atoms that is furthest from the defect.", "bonds_and_near_distances_that_change_most_Å_from_+2_to_+1": ["O11–Mg1 2.523 → 2.146", "O11–O14 2.43 → 2.68", "Al1–O11 2.141 → 2.001", "Al2–O12 1.902 → 2.021", "Al2–O11 1.976 → 1.872", "Al3–O15 1.874 → 1.977", "O10–Mg1 2.413 → 2.311"], "columns": "atom | place at x = 0, in Å from the defect's middle | move to x = 1, in Å | moments at x = 0 and 1, in μB | Bader charges likewise", "nearest_atoms": ["Mg1 | 1.12 -0.69 1.08 | 0.07 0.06 -0.17 | 0.01 0.01 | 1.74 1.74", "Y1 | -1.12 0.69 -1.08 | 0.01 0.01 -0.01 | 0.03 0.03 | 2.23 2.22", "O1 | 0.16 -2.21 1.65 | 0.03 0.05 -0.01 | 0.00 0.00 | -1.72 -1.71", "O2 | 2.94 -0.77 1.55 | 0.01 -0.03 0.04 | 0.02 0.00 | -1.71 -1.72", "O3 | 0.34 1.00 1.47 | -0.02 -0.01 0.03 | 0.02 0.01 | -1.71 -1.71", "O4 | 0.04 -1.01 -0.58 | -0.08 -0.04 -0.04 | 0.28 0.24 | -1.42 -1.45", "O5 | -3.12 0.61 -0.58 | 0.01 0.00 0.01 | 0.00 0.00 | -1.64 -1.65", "O6 | -0.36 2.62 -0.55 | 0.01 0.00 0.00 | 0.11 0.13 | -1.58 -1.57", "O7 | 0.33 0.67 -2.82 | -0.02 0.01 -0.02 | 0.02 0.00 | -1.66 -1.67", "O8 | -1.96 -0.58 -2.79 | -0.01 0.00 -0.01 | 0.01 0.01 | -1.67 -1.67", "O9 | -1.92 2.03 -2.80 | -0.01 0.01 0.00 | 0.01 0.01 | -1.67 -1.67", "O10 | 1.98 -1.98 -0.78 | 0.00 -0.04 0.01 | 0.58 0.58 | -1.20 -1.20", "O11 | 1.92 0.81 -0.78 | -0.05 -0.15 0.11 | 0.67 0.00 | -1.11 -1.71", "Al1 | 1.23 -0.75 -2.08 | 0.01 0.06 0.07 | 0.01 0.01 | 2.59 2.59", "Al2 | 1.21 2.28 0.34 | 0.05 -0.12 -0.07 | 0.01 0.00 | 2.59 2.59", "Al3 | 3.67 0.72 -1.49 | -0.13 0.00 0.04 | 0.01 0.00 | 2.59 2.59", "O12 | 0.42 3.46 1.61 | 0.02 -0.02 -0.01 | 0.01 0.01 | -1.72 -1.71", "O13 | -0.44 4.93 -0.81 | 0.00 -0.01 0.01 | 0.62 0.61 | -1.16 -1.16", "O14 | 2.81 1.96 -2.72 | 0.04 0.02 -0.07 | 0.17 0.00 | -1.58 -1.72", "O15 | 5.03 0.70 -2.78 | -0.02 0.01 0.01 | 0.00 0.00 | -1.73 -1.72", "O16 | 0.43 6.09 -2.75 | 0.01 0.00 0.00 | 0.14 0.13 | -1.61 -1.62"]}, "curves_in_HSE06": {"columns": "x | Q in u½Å | the cell's energy in eV above its own minimum, of Mg_Al–Y_Al(+2) | of Mg_Al–Y_Al(+1). Brackets mark a point that the curve leaves out, as one charge's electrons are changing their state there or before it, and a dash one that wasn't obtained.", "points": ["-1.55 | -3.03 | 2.606 | –", "-1.15 | -2.24 | 1.406 | –", "-0.76 | -1.49 | 0.607 | –", "-0.39 | -0.75 | 0.153 | (1.410)", "0.00 | 0.00 | 0.000 | (1.104)", "0.25 | 0.49 | 0.060 | 0.718", "0.50 | 0.98 | 0.226 | 0.330", "0.75 | 1.47 | (0.444) | 0.085", "1.00 | 1.96 | (0.538) | 0.000", "1.32 | 2.59 | (0.687) | 0.155", "1.63 | 3.19 | (1.139) | 0.623", "1.92 | 3.76 | (1.929) | 1.433", "2.21 | 4.32 | (3.122) | 2.647"]}, "host_crystal": {"primitive_cell_Å": ["-4.7596 0.0000 0.0000", "2.3798 -4.1219 0.0000", "-2.3798 1.3740 4.3321"], "supercell_matrix": [[-2, -3, -1], [0, 2, -1], [3, 0, -1]], "nearest_image_Å": 12.7, "means_over_directions_in_r²SCAN": {"optical_permittivity": 3.1, "static_permittivity": 10.1, "mean_longitudinal_optical_phonon_meV": 108}, "masses_of_one_band_and_valley_in_HSE06": {"electron": {"density_of_states": 0.38, "harmonic_mean": 0.38}, "hole": {"density_of_states": 2.1, "harmonic_mean": 0.9}}}, "notes_on_the_results": {"notes_with_values_in_HSE06_unless_they_name_another_method": ["In HSE06 the carrier changes its orbital on the defect between the minima. The curves keep to one orbital, so barriers beyond that change are less sure.", "In r²SCAN the level lies outside the gap, so one of the two charges would give up its carrier to a band.", "In r²SCAN the carrier's orbital reaches across much of the cell, so its values may depend on the cell's size."]}, "run_times": ["HSE06 relaxation and search for lower electronic states in our DFT code, 3 runs (190 atoms): 32 to 55 s each on one H100.", "HSE06 in our DFT code: both charges' relaxations, the points of both curves, and the searches for lower electronic states (190 atoms): 233 s on one H100.", "HSE06 relaxation of the perfect supercell, and band edges in the primitive cell, in our DFT code (190 atoms): 22 s on one H200.", "HSE06 electron–phonon couplings with the band edges in our DFT code (190 atoms): 84 s on one H100.", "DD-r²SCAN in our DFT code: both charges' relaxations, the points of both curves, and the searches for lower electronic states (190 atoms): 374 s on one H100.", "DD-r²SCAN relaxation of the perfect supercell, and band edges in the primitive cell, in our DFT code (190 atoms): 14 s on one H200.", "HISS in our DFT code: both charges' relaxations, the points of both curves, and the searches for lower electronic states (190 atoms): 404 s on one H100.", "HISS relaxation of the perfect supercell, and band edges in the primitive cell, in our DFT code (190 atoms): 28 s on one H200.", "r²SCAN in our DFT code: both charges' relaxations, the points of both curves, and the searches for lower electronic states (190 atoms): 1,004 s on 32 vCPUs (Intel Xeon 6975P-C).", "r²SCAN relaxation of the perfect supercell, and band edges in the primitive cell, in our DFT code (190 atoms): 12 s on 32 vCPUs (AMD EPYC)."]}